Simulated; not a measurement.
{"formula": "BaSr(SO4)2", "space_group": "P-3m1", "property": "elastic stiffness", "method": {"name": "r²SCAN, from the stresses under strains of about 1% with the atoms relaxed, at 0 K", "program": "dft", "known_error": "In our tests of r²SCAN on semiconductors and insulators without moments, the bulk modulus was typically 6% from the measured one (167 crystals), and the shear modulus 4%, mostly too high (57)."}, "notes": ["The constants are the independent ones, in Voigt's notation, with x along a and y in the plane of a and b.", "The first three moduli are a polycrystal's, as Hill's means of Reuss's and Voigt's bounds, and they give the sound speeds and the Debye temperature. The hydrostatic bulk modulus is a single crystal's, in the limit of zero pressure. The minimum conductivity is Cahill's estimate of what vibrations alone would carry in the same solid fully disordered, at high temperature, and isn't the crystal's.", "An elastically stable crystal can still have unstable vibrations.", "The remaining notes are on the crystal's structure and ground state.", "The gap in r²SCAN is typically 20 to 30% too narrow, by our tests."], "caution": "Some of these results are doubtful; see the notes after them.", "values": {"bulk_modulus_GPa": 53.0, "shear_modulus_GPa": 21.2, "young_modulus_GPa": 56.1, "poisson_ratio": 0.32, "elastically_stable": true, "elastic_constants_GPa": {"C11": 84.1, "C12": 42.1, "C13": 36.6, "C33": 79.1, "C44": 29.4, "C14": 14.1}, "density_g_per_cm3": 3.4, "hydrostatic_bulk_modulus_GPa": 52.9, "bulk_modulus_bounds_GPa": [52.9, 53.1], "shear_modulus_bounds_GPa": [17.6, 24.8], "universal_anisotropy_index": 2.0, "bulk_over_shear_modulus": 2.5, "young_moduli_along_x_y_z_GPa": [43.5, 43.5, 57.9], "linear_compressibilities_along_x_y_z_per_TPa": [5.82, 5.82, 7.26], "longitudinal_sound_speed_km_per_s": 4.89, "transverse_sound_speed_km_per_s": 2.5, "mean_sound_speed_km_per_s": 2.8, "debye_temperature_K": 324, "minimum_lattice_thermal_conductivity_W_per_m_K": 0.83}, "structure": {"cell": {"a": 5.41, "c": 8.032}, "sites": [["Ba", "1a", 0, 0, 0], ["Sr", "1b", 0, 0, 0.5], ["S", "2d", "1/3", "2/3", 0.2185], ["O", "2d", "1/3", "2/3", 0.035], ["O", "6i", 0.1845, 0.8155, 0.2806]], "relaxed_in": "r²SCAN", "starting_structure": "a calculated one from the Alexandria database"}, "ground_state": {"method": "r²SCAN", "program": "dft", "energy_above_hull_meV_per_atom": 62, "magnetic_order": "none"}, "notes_on_the_results": {"notes": ["The crystal is so anisotropic that its polycrystal's shear modulus, and what follows from that, is only a rough guide."]}, "run_times": {"this_property": ["r²SCAN relaxation in a fixed cell for the elastic constants, 4 runs (12 atoms, 108 k-points, 5 steps): 10 to 14 s each on 16 vCPUs (AMD EPYC), summing to 47 s.", "r²SCAN relaxation in a fixed cell for the elastic constants (12 atoms, 108 k-points, 3 steps): 11 s on 4 vCPUs (AMD EPYC).", "Together these used 13 vCPU-minutes."]}}